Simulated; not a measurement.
{"material": "amorphous Fe₈₁B₁₁Co₈", "nominal_atomic_percent": {"B": 11.0, "Co": 8.0, "Fe": 81.0}, "how_its_cells_were_made": "The learned potential PET-OMat-S 1.0 cooled 4 melts of about 100 atoms (starting temperature 2700 to 2800 K) at 73 to 230 K/ps, with its pressure corrected to DFT's, to 45% of their starting temperature, and then to 300 K in a few ps. VASP, in r²SCAN at one k-point, with collinear spin from a ferromagnetic start, then relaxed each glass's atoms and volume at 0 K. So fast a quench leaves more disorder than a real glass has, and the composition may really crystallise or unmix.", "cell": "Number 1 of 4. One cell's values scatter about the glass's.", "atoms_in_the_cell": {"B": 12, "Co": 8, "Fe": 84}, "structure": {"method": "A learned potential's quench, relaxed in r²SCAN by VASP.", "cubic_cell_side_angstrom": 10.529, "positions_angstrom": {"B": [[4.67, 7.85, 0.9], [6.1, 5.11, 8.78], [3.32, 8.05, 8.43], [3.96, 5.0, 6.72], [1.58, 8.64, 4.75], [7.68, 0.8, 5.55], [1.05, 10.5, 7.2], [3.71, 2.17, 2.18], [8.81, 3.47, 4.52], [6.41, 8.17, 7.83], [10.12, 5.75, 2.14], [0.61, 1.73, 3.37]], "Co": [[4.03, 4.62, 8.86], [0.05, 2.83, 10.44], [7.27, 7.6, 9.69], [1.98, 8.23, 2.88], [4.16, 8.8, 2.57], [9.21, 1.44, 4.24], [0.81, 1.1, 5.53], [7.8, 5.33, 9.99]], "Fe": [[7.63, 2.92, 2.81], [2.06, 8.73, 6.86], [0.48, 3.33, 4.81], [10.51, 9.09, 5.89], [1.5, 4.64, 1.12], [0.38, 9.17, 1.25], [2.95, 1.03, 6.77], [7.67, 6.21, 7.79], [6.51, 7.22, 5.76], [1.23, 5.19, 9.19], [8.51, 8.46, 7.52], [4.06, 3.11, 5.68], [0.97, 6.91, 0.96], [7.03, 1.32, 7.43], [3.71, 3.94, 0.68], [3.08, 4.01, 3.14], [9.91, 1.11, 1.64], [8.4, 9.36, 4.88], [9.04, 7.0, 5.64], [4.9, 2.59, 7.9], [8.72, 9.57, 2.53], [0.08, 7.09, 7.52], [5.17, 10.15, 0.58], [2.83, 8.86, 0.47], [1.43, 7.9, 9.31], [8.98, 9.51, 10.51], [7.5, 0.58, 1.04], [1.05, 0.56, 10.38], [4.96, 0.16, 8.27], [5.19, 2.72, 3.72], [6.32, 1.57, 9.72], [5.62, 6.89, 2.9], [5.02, 8.46, 9.47], [4.67, 0.46, 2.95], [9.58, 5.34, 4.05], [1.37, 5.72, 3.26], [9.16, 2.48, 6.55], [4.98, 6.62, 7.85], [6.72, 9.71, 6.5], [5.98, 4.67, 6.66], [1.72, 2.37, 1.68], [2.33, 3.59, 7.34], [3.28, 6.53, 10.05], [2.54, 6.35, 7.39], [7.18, 9.93, 9.07], [5.58, 6.13, 0.28], [8.19, 3.02, 0.39], [3.57, 7.46, 4.76], [7.83, 5.26, 1.88], [2.68, 10.21, 8.8], [2.42, 4.88, 5.3], [6.95, 2.78, 5.41], [10.01, 3.51, 2.45], [9.83, 5.02, 0.3], [1.05, 6.83, 5.35], [9.64, 7.17, 9.6], [5.5, 4.57, 2.22], [9.63, 4.06, 8.59], [5.16, 0.84, 5.55], [9.22, 0.2, 6.92], [0.41, 10.15, 3.68], [5.91, 3.78, 10.31], [8.9, 7.33, 1.26], [0.34, 4.88, 6.63], [6.97, 0.71, 3.54], [4.72, 5.26, 4.59], [6.74, 8.56, 1.34], [3.42, 6.36, 2.02], [5.8, 9.09, 4.25], [3.68, 1.34, 0.12], [7.39, 3.47, 8.28], [8.95, 1.36, 9.25], [4.47, 8.88, 6.74], [2.32, 0.15, 2.14], [0.59, 1.86, 8.02], [3.18, 9.92, 4.69], [8.51, 4.7, 6.24], [2.22, 2.84, 9.6], [5.7, 2.12, 1.45], [10.25, 7.73, 3.41], [2.73, 1.74, 4.14], [7.81, 7.38, 3.52], [10.5, 9.61, 8.63], [7.11, 5.05, 4.24]]}}, "density": {"method": "The volume that VASP's r²SCAN gave after the learned potential's quench.", "known_error": "Against 31 measured amorphous metals it was 3% high on average, and its root-mean-square error in a change was 9%.", "g_per_cm3": 7.53}}